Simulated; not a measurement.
{"formula": "Ta5Nb4Al", "space_group": "C2/m", "property": "optical response and colour of a metal", "method": {"name": "r²SCAN", "program": "dft", "known_error": "In our tests on 21 metals, its reflectance near 633 nm missed the measured one by 4 percentage points in the median, but by 19 to 28 in copper, TiN and AuAl₂, and in an earlier test by 38 in VN."}, "notes": ["The spectrum is that of independent particles, without local fields or spin–orbit coupling. The free electrons' damping isn't calculated, but taken as 0.1 eV. The transitions between bands are smeared by 0.1 eV, and their lifetimes, which would smooth peaks and dips, are left out.", "A reflectance is a flat surface's at normal incidence, and the colour is that of its mirror reflection in daylight. They and ε are means over polarisations. The film is free-standing and has that mean ε, and the sunlight is AM1.5G. The sphere is far smaller than the wavelength, and a value for a range is a mean over photon energy.", "The lowest plasmon is taken as the first energy at which ε₁ rises through zero with an ε₂ under 2, or under 5 if that zero is sharp. The strongest peak of energy loss can lie far higher. Over 8 eV ε₁ often grazes zero, so the plasmon can be many eV wide, and another zero could have counted. Its energy hasn't been tested against measurement."], "values": {"unscreened_plasma_energy_of_free_electrons_eV": 3.27, "least_unscreened_plasma_energy_over_polarisations_eV": 2.88, "polarisation_of_plasmon_and_onset": "in the direction in which the crystal conducts best", "lowest_plasmon_eV": 21.23, "interband_onset_eV": null, "reflectance_percent": {"450 nm": 50, "550 nm": 59, "633 nm": 66, "650 nm": 67}, "permittivity_at_633_nm": {"ε1": -11, "ε2": 21}, "interband_ε2": {"0.5 eV": 138, "0.75 eV": 93, "1 eV": 71, "1.25 eV": 50, "1.5 eV": 38, "2 eV": 20, "3 eV": 15, "5 eV": 16}, "plasmonic_quality_−ε1/ε2_at_633_nm": 0.53, "colour_CIELAB": {"L*": 81, "a*": 2, "b*": 9, "C*": 9}, "sunlight_absorbed_by_an_opaque_piece_percent": 33, "daylight_through_a_10_nm_film_percent": 24, "width_of_hyperbolic_range_eV": 0.0, "absorption_of_a_small_sphere_in_water_um2_per_um3": {"400 to 700 nm": 15, "700 to 1350 nm": 3.0}, "mean_interband_ε2_from_800_to_2500_nm": 73}, "structure": {"cell": {"a": 13.794, "b": 4.611, "c": 5.633, "beta": 97.38}, "sites": [["Ta", "2a", 0, 0, 0], ["Ta", "4i", 0.2026, 0, 0.9018], ["Ta", "4i", 0.4009, 0, 0.2829], ["Nb", "4i", 0.199, 0, 0.4006], ["Nb", "4i", 0.402, 0, 0.786], ["Al", "2c", 0, 0, 0.5]], "relaxed_in": "r²SCAN", "starting_structure": "a calculated one from the Alexandria database"}, "ground_state": {"method": "r²SCAN", "program": "dft", "energy_above_hull_meV_per_atom": 56, "magnetic_order": "none"}, "notes_on_the_results": {"notes": ["The free electrons' plasma energy is 3.27 eV (3.7 along c, 3.2 perpendicular to the bc plane and 2.9 along b). The plasmon is given for light polarised in the direction in which the crystal conducts best. That polarisation's ε₁ first rises through zero at 2.79 eV, but with an ε₂ of 16 that is too damped to count as a plasmon. The lowest zero that is sharp, or has little loss, is the plasmon at 21.23 eV.", "For light polarised in the direction in which the crystal conducts best, the ε₂ of the transitions between bands is already over 1 at 0.3 eV, the lowest energy that is looked at, so no onset is given. A clear window, in which it stays under 1 just above the plasmon, is looked for only where the plasmon lies under 5 eV.", "At 633 nm, depending on the polarisation, the reflectance runs from 63 to 68%, a contrast of 5 points.", "The absorption of a small sphere of it in water has no strong, clear peak between 0.5 and 5 eV, but rises to 34 μm² per μm³ by 5 eV. The sphere's plasmon needs ε₁ near −3.5 and a small ε₂.", "From 3.13 eV to 4.83 eV, ε₁ is negative for one polarisation and positive for another, and that is the widest of several such stretches. But to count as hyperbolic it has to be larger in size than ε₂ in both, and no such range is 0.05 eV wide. Within that stretch it comes nearest at 3.99 eV, where ε is −1.1 + 17i along b and 0.89 + 15i perpendicular to the bc plane."]}, "run_times": {"this_property": ["r²SCAN single point with independent-particle optics (10 atoms, 384 k-points, 159 bands, k·p interpolation between the k-points): 37 s on 16 vCPUs (AMD EPYC)."]}}